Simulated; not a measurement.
{"formula": "BaSrRuO4", "space_group": "I4mm", "property": "band gap", "method": {"name": "HSE06, without phonons or spin–orbit coupling", "program": "dft", "known_error": "In our tests HSE06 and r²SCAN disagreed on which magnets are half-metals, as on Co₂MnSi and Co₂FeSi, and we have no test of one spin's gap against measurement."}, "notes": ["HSE06 exaggerates a metal's splitting of the spins, and can make a half-metal of one that really has no such gap, or no moments.", "The calculation keeps the crystal's symmetry, so it could miss a gap that needs orbitals or charges to order, or atoms to pair.", "Spin–orbit coupling, which is left out, can open a gap in a partly filled 4d or 5d shell.", "The remaining notes are on the crystal's structure and ground state.", "Without a U, r²SCAN can turn an insulating oxide or halide with moments into a metal.", "r²SCAN can give a metal moments that are too large, or that the real one lacks, and can choose the wrong order."], "caution": "Some of these results are doubtful; see the notes after them.", "values": {"band_gap_eV": 0.0, "gap_of_one_spin_eV": 1.28}, "structure": {"cell": {"a": 3.945, "c": 13.063}, "sites": [["Ba", "2a", 0, 0, 0], ["Sr", "2a", 0, 0, 0.291], ["Ru", "2a", 0, 0, 0.649], ["O", "2a", 0, 0, 0.4887], ["O", "2a", 0, 0, 0.8041], ["O", "4b", 0, 0.5, 0.1534]], "relaxed_in": "r²SCAN", "starting_structure": "a calculated one, made by putting other elements into a structure from the Materials Project or the Crystallography Open Database and relaxing it with the learned potential PET-OMat"}, "ground_state": {"method": "r²SCAN", "program": "dft", "energy_above_hull_meV_per_atom": 19, "band_gap_eV": 0.0, "magnetic_order": "ferromagnetic", "kind_of_order_is_decided_in_this_method": false}, "notes_on_the_results": {"notes": ["It is a half-metal in HSE06: the majority spin has a gap of 1.28 eV, with the Fermi level about 0.9 eV above the gap's lower edge.", "HSE06's state is the lower of two that were found with the d or f orbitals filled differently, by 4 meV per atom.", "In r²SCAN it isn't a half-metal.", "The remaining notes are on the crystal's structure and ground state.", "The magnetic order is undecided, since the lowest states are too close to rank with confidence.", "The Ru ions lie on a symmetry axis and, by a rough count from the net moment, may have their d level partly filled, and no run started from a Jahn–Teller distortion that alternates from ion to ion. So r²SCAN could have missed a gap that needs such a distortion, or an order of the orbitals or charges.", "The ground state leaves out spin–orbit coupling, which is strong on Ru, and can change or remove the moments, and with them the order and any gap."]}, "run_times": {"this_property": ["HSE06 single point with band energies, 2 runs (7 atoms, 147 k-points, bands at 6 k-points, spin-polarised): 23 to 46 s each on 16 vCPUs (AMD EPYC).", "PBEsol+U single point, 3 runs (7 atoms, 32 k-points, spin-polarised): 6 to 20 s each on 4 vCPUs (AMD EPYC), summing to 40 s.", "PBEsol+U search for the lowest filling of the orbitals (7 atoms, 32 k-points, spin-polarised, light settings): 44 s on 4 vCPUs (AMD EPYC).", "PBEsol+U single point, 2 runs (7 atoms, 32 k-points, spin-polarised): 7 s each on 4 vCPUs (AMD EPYC).", "Together these used 25 vCPU-minutes."]}}